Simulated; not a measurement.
{"material": "amorphous Al₅₀Si₅₀ oxynitride with 28% N", "family": "silicate glasses and oxynitrides", "design": {"base": "Si", "second": "Al", "second_percent": 50, "third": null, "third_percent": 0, "fourth": null, "fourth_percent": 0, "nitrogen": 28}, "nominal_atomic_percent": {"Al": 19.72, "N": 16.96, "O": 43.6, "Si": 19.72}, "method": "One cell of this glass, which learned potentials quenched from the melt and DFT then relaxed. One cell's values scatter about the glass's. Springs kept the hot anions from pairing. So fast a quench leaves more disorder than a real glass has, and the composition may really crystallise or unmix. VASP then calculated the cells in r²SCAN+rVV10 at one k-point, without spin. A cell counts as relaxed if no force is over 0.15 eV/Å. A learned potential proposes how the ions follow a strain or a field, and directions in which it slides are pinned. That can leave one cell's modulus a fifth too high. The moduli are Voigt's averages, an upper bound. Neighbours are counted within 1.32 times the cation's usual distance to its three nearest anions, and their means are over the cations. The mean bond length averages each kind of bond's median. The formation energy is from the elements' crystals and molecules, whose runs had their own cutoff and k-meshes, with no correction. The electrons' responses are plain r²SCAN's. The spectrum is of independent electrons on a finer mesh, with the empty bands raised by HSE06's shift. Tauc's line is fitted where α is 30,000 to 200,000 per cm, and no gap is given where it ends well below the cells' lowest transitions. The index is at 633 nm, from ε∞ in a finite field, with that spectrum's dispersion.", "check_against_measurements": {"summary": "Against measurements on dense films and bulk glasses of oxides and oxynitrides, this method's mean error, and its root-mean-square error in a change, were: density 1% low and 5% (45 cases); Young's modulus 18% low and 21% (29 cases); index 1% high and 3% (34 cases); dielectric constant κ 3% low and 37% (76 cases); Tauc gap 13% low and 23% (31 cases, and 1 with no value). Over amorphous materials of all sorts, they were 1% high and 2% for 50 bond lengths, and 1% high and 13% for 53 coordination numbers. No formation energy or thermal conductivity was compared.", "properties": {"density": {"bar": "met", "least_change_taken_as_resolved": "12%"}, "Young's modulus": {"bar": "missed, with an error in a change of 21% (23% among films), against a bar of 11% and 64% for predicting no change", "least_change_taken_as_resolved": "26%"}, "refractive index": {"bar": "missed, with an error in a change of 4.1% among films, against a bar of 3.5% and 19% for predicting no change", "least_change_taken_as_resolved": "7%"}, "dielectric constant κ": {"bar": "missed, with an error in a change of 37% (45% among films), against a bar of 15% and 90% for predicting no change", "least_change_taken_as_resolved": "45%"}, "Tauc gap": {"bar": "missed, with an error in a change of 23%, against a bar of 9% and 39% for predicting no change", "least_change_taken_as_resolved": "26%"}, "mean bond length": {"bar": "missed, with an error in a change of 2.7% among films, against a bar of 2% and 22% for predicting no change", "least_change_taken_as_resolved": "4%"}, "mean coordination number": {"bar": "missed, with an error in a change of 13% (15% among films), against a bar of 10% and 69% for predicting no change", "least_change_taken_as_resolved": "17%"}}}, "atoms_in_the_cell": {"Al": 19, "N": 17, "O": 43, "Si": 20}, "density_g_per_cm3": 2.898, "youngs_modulus_gpa": 148.67, "mean_coordination": 4.231, "mean_bond_length_angstrom": 1.751, "formation_energy_ev_per_atom": -2.46, "static_dielectric_constant": 7.523, "refractive_index": 1.731, "tauc_gap_ev": 5.534, "bulk_modulus_gpa": 107.662, "shear_modulus_gpa": 58.538, "electronic_dielectric_constant": 2.943, "hse06_gap_between_levels_at_gamma_ev": 4.884, "failures": [], "structure_from_the_learned_potential": {"cubic_cell_side_angstrom": 10.471, "positions_angstrom": {"Al": [[3.519, 7.375, 7.508], [2.585, 0.813, 3.729], [1.284, 5.107, 6.902], [1.098, 7.726, 2.443], [2.655, 3.468, 9.69], [6.148, 5.842, 6.299], [5.799, 9.69, 9.723], [9.089, 5.601, 7.633], [6.797, 1.109, 1.649], [0.935, 4.422, 1.53], [5.066, 5.621, 3.326], [9.872, 0.084, 2.548], [1.911, 6.099, 9.791], [6.973, 3.307, 6.573], [1.431, 0.9, 10.325], [8.198, 4.809, 4.491], [8.715, 0.958, 7.565], [3.648, 8.827, 2.747], [9.175, 0.063, 0.09]], "N": [[8.28, 6.618, 8.975], [2.572, 8.052, 1.418], [6.52, 5.819, 4.478], [4.129, 9.916, 10.309], [9.049, 1.549, 9.337], [8.619, 3.047, 5.25], [9.096, 6.646, 4.146], [1.212, 3.687, 5.635], [10.401, 6.343, 6.619], [9.891, 3.807, 7.793], [1.341, 7.245, 4.25], [10.033, 3.695, 0.424], [6.287, 8.638, 8.349], [4.095, 7.523, 4.249], [8.556, 4.628, 2.627], [10.206, 1.223, 6.506], [3.462, 2.338, 4.166]], "O": [[0.357, 6.802, 9.913], [2.259, 4.759, 0.458], [3.186, 5.082, 4.128], [0.405, 6.042, 2.093], [5.111, 1.467, 1.614], [6.611, 0.769, 10.008], [9.259, 2.148, 2.722], [3.498, 9.912, 4.288], [10.323, 8.892, 2.518], [4.336, 3.653, 9.42], [5.42, 6.559, 1.909], [2.981, 7.478, 9.241], [5.245, 9.259, 2.186], [2.655, 6.205, 6.39], [3.213, 8.852, 6.659], [0.122, 0.695, 0.983], [5.048, 6.968, 6.867], [8.905, 0.332, 4.284], [8.203, 0.022, 1.589], [9.231, 8.988, 9.853], [2.888, 1.868, 0.249], [10.245, 8.952, 5.594], [7.458, 7.768, 5.929], [1.61, 9.75, 9.772], [6.946, 3.755, 9.429], [6.552, 8.213, 0.248], [5.831, 2.898, 5.353], [5.631, 9.547, 5.76], [6.762, 1.71, 3.428], [1.382, 3.498, 2.904], [7.806, 5.058, 6.488], [5.645, 6.053, 9.404], [0.861, 0.513, 4.068], [1.182, 2.342, 9.226], [2.849, 0.192, 2.087], [7.596, 2.533, 0.859], [7.238, 8.139, 3.072], [7.247, 2.022, 7.747], [7.989, 10.063, 6.902], [5.283, 3.932, 2.928], [5.657, 4.417, 7.318], [2.032, 4.863, 8.507], [8.751, 6.983, 1.124]], "Si": [[7.479, 7.255, 4.38], [6.792, 9.028, 6.783], [10.279, 0.054, 5.27], [3.881, 0.747, 0.933], [2.768, 6.588, 4.773], [10.132, 2.974, 9.308], [2.281, 3.611, 4.241], [9.35, 7.395, 10.087], [2.792, 8.809, 10.358], [5.163, 2.704, 3.922], [8.841, 3.334, 1.584], [10.429, 7.325, 5.246], [8.304, 1.864, 4.042], [9.26, 6.153, 2.413], [4.186, 8.9, 5.381], [10.241, 2.934, 6.236], [6.736, 7.266, 9.266], [6.142, 7.974, 1.862], [7.377, 2.178, 9.525], [5.578, 4.492, 8.955]]}}, "structure_relaxed_by_dft": {"cubic_cell_side_angstrom": 10.465, "positions_angstrom": {"Al": [[3.518, 7.371, 7.504], [2.576, 0.821, 3.727], [1.295, 5.11, 6.899], [1.085, 7.717, 2.436], [2.66, 3.466, 9.688], [6.132, 5.818, 6.288], [5.794, 9.685, 9.718], [9.082, 5.598, 7.619], [6.788, 1.094, 1.648], [0.937, 4.42, 1.531], [5.058, 5.609, 3.317], [9.869, 0.089, 2.554], [1.919, 6.096, 9.787], [6.968, 3.302, 6.572], [1.425, 0.904, 10.312], [8.19, 4.801, 4.496], [8.721, 0.95, 7.567], [3.633, 8.851, 2.739], [9.169, 0.049, 0.098]], "N": [[8.271, 6.61, 8.963], [2.566, 8.037, 1.412], [6.513, 5.813, 4.469], [4.121, 9.916, 10.304], [9.048, 1.545, 9.341], [8.627, 3.041, 5.249], [9.09, 6.63, 4.15], [1.218, 3.693, 5.633], [10.402, 6.337, 6.618], [9.885, 3.803, 7.787], [1.338, 7.236, 4.242], [10.028, 3.694, 0.427], [6.288, 8.639, 8.343], [4.095, 7.536, 4.245], [8.545, 4.618, 2.631], [10.215, 1.22, 6.512], [3.469, 2.344, 4.154]], "O": [[0.359, 6.787, 9.903], [2.26, 4.757, 0.46], [3.202, 5.088, 4.114], [0.397, 6.032, 2.094], [5.106, 1.471, 1.632], [6.596, 0.773, 10.01], [9.256, 2.136, 2.723], [3.477, 9.914, 4.293], [10.309, 8.886, 2.514], [4.346, 3.632, 9.432], [5.41, 6.558, 1.906], [2.976, 7.475, 9.233], [5.244, 9.265, 2.195], [2.658, 6.211, 6.378], [3.222, 8.855, 6.67], [0.122, 0.689, 0.985], [5.056, 6.953, 6.882], [8.897, 0.326, 4.286], [8.197, 0.018, 1.591], [9.224, 8.976, 9.844], [2.879, 1.872, 0.261], [10.236, 8.944, 5.584], [7.447, 7.768, 5.922], [1.608, 9.752, 9.746], [6.958, 3.757, 9.436], [6.542, 8.215, 0.248], [5.844, 2.95, 5.323], [5.626, 9.557, 5.751], [6.76, 1.706, 3.429], [1.377, 3.5, 2.911], [7.799, 5.044, 6.475], [5.638, 6.049, 9.414], [0.848, 0.524, 4.059], [1.182, 2.345, 9.218], [2.856, 0.18, 2.093], [7.594, 2.519, 0.863], [7.237, 8.129, 3.069], [7.251, 2.022, 7.746], [7.981, 10.072, 6.882], [5.284, 3.931, 2.894], [5.66, 4.404, 7.328], [2.044, 4.859, 8.502], [8.738, 6.962, 1.112]], "Si": [[7.473, 7.245, 4.378], [6.786, 9.03, 6.775], [10.271, 0.052, 5.275], [3.88, 0.751, 0.936], [2.772, 6.595, 4.761], [10.124, 2.978, 9.306], [2.29, 3.614, 4.242], [9.344, 7.381, 10.071], [2.782, 8.808, 10.35], [5.166, 2.704, 3.896], [8.835, 3.329, 1.586], [10.425, 7.316, 5.246], [8.302, 1.86, 4.046], [9.245, 6.144, 2.412], [4.18, 8.908, 5.376], [10.244, 2.931, 6.237], [6.729, 7.262, 9.257], [6.136, 7.974, 1.861], [7.375, 2.174, 9.526], [5.58, 4.485, 8.966]]}}, "run_times": ["melt and quench on the learned potential PET-MAD-S 1.6 (with VASP's single points, to correct its pressure), 6 runs (99 to 101 atoms): 4,820 to 10,367 s each on 4 vCPUs (AMD EPYC, Intel Xeon).", "r²SCAN+rVV10 relaxation in VASP, 6 runs (99 to 101 atoms): 180 to 293 s each on 16 vCPUs (AMD EPYC, Intel Xeon).", "r²SCAN response to a field in VASP, 4 runs (99 to 101 atoms): 464 to 1,090 s each on 16 vCPUs (AMD EPYC, Intel Xeon).", "r²SCAN+rVV10 force constants in VASP, 4 runs (99 to 101 atoms): 348 to 818 s each on 16 vCPUs (AMD EPYC, Intel Xeon).", "r²SCAN+rVV10 elastic constants in VASP, 6 runs (99 to 101 atoms): 590 to 1,012 s each on 16 vCPUs (AMD EPYC, Intel Xeon).", "HSE06 levels in VASP, 4 runs (99 to 101 atoms): 73 to 134 s each on 16 vCPUs (AMD EPYC, Intel Xeon).", "r²SCAN optical spectrum in VASP, 4 runs (99 to 101 atoms): 412 to 694 s each on 16 vCPUs (AMD EPYC)."]}